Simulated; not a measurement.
{"series": "Crystals in F-43m with 1 In, 1+1 Li and 1 X in the primitive cell: Hall coefficients", "what_changes": "the element X, and at times its site or the structure's type", "about": "These values are gathered from the members' own records, and the series may have further members that aren't given here. A pair of members is compared in the methods that have both. The methods disagree on it if two put it in opposite orders, each by more than any stated margin, and it's otherwise too close to tell if one is within that margin. Signs are counted likewise. A percentage is null where the mean size is within the margin. Agreement between methods doesn't show that they're right.", "quantities": [{"quantity": "the mean weak-field Hall coefficient at 295 K, for equal mean free paths, in 1e-10 m³/C", "methods_and_checks": ["Plane-wave PAW DFT, on perfect crystals at zero pressure, some of which may really be disordered, or stable only at another pressure or temperature. The main method is r²SCAN. Every method takes the main one's 0 K lattice. The transport is semiclassical, and the scattering isn't calculated: all states are assumed to have equal paths. The mean is a third of the Hall tensor's trace, and is negative for electrons. Our Hall coefficients missed their lab check, which was fixed beforehand for equal paths. In 15 nonmagnetic compounds at room temperature, two of them silicides and none an aluminide, the main method's differed from the measured ones by a median 59%, with one sign wrong, and 5 of 14 elements' signs were wrong too. For equal times the compounds' differed by 57%, with no sign wrong. With the phonons' own scattering they differed by 39%, with no sign wrong, in the 14 that gave a value. Most of the measurements are of films or were read off figures, and three doubtful ones were left out. Other studies of three of our worst misses, which we looked for only afterwards, differ from those used by up to tenfold and lie nearer to ours, so these figures may overstate our errors up to twofold."], "members": [{"member": "Li2RhIn (F-43m)", "note": "In HSE06 the program warned of a possible lower state, with a gap or unpaired spins, though true metals can get that warning too. None was searched for. The mean Hall coefficient's sign depends on the scattering: r²SCAN's for equal paths is the opposite of that for equal times and the phonons' own scattering in r²SCAN, PBEsol and RPBE, and so may be wrong. In r²SCAN its bands' parts of the mean Hall coefficient for equal paths nearly cancel, so unequal scattering could change even its sign.", "r²SCAN": -0.366, "PBEsol": -0.377, "LAK": -0.333, "HSE06": -0.314, "r²SCAN with spin–orbit coupling": -0.365}, {"member": "Li2PdIn (F-43m)", "note": "The mean Hall coefficient's sign depends on the scattering: r²SCAN's for equal paths is the opposite of that for equal times and the phonons' own scattering in r²SCAN, PBEsol and RPBE, and so may be wrong. In r²SCAN its bands' parts of the mean Hall coefficient for equal paths nearly cancel, so unequal scattering could change even its sign.", "r²SCAN": -0.059, "PBEsol": -0.061, "LAK": -0.031, "HSE06": -0.045, "r²SCAN with spin–orbit coupling": -0.06}, {"member": "Li2AgIn (F-43m)", "note": "In HSE06 the program warned of a possible lower state, with a gap or unpaired spins, though true metals can get that warning too. None was searched for.", "r²SCAN": 0.664, "PBEsol": 0.659, "LAK": 0.682, "HSE06": 0.668, "r²SCAN with spin–orbit coupling": 0.673}, {"member": "Li2IrIn (F-43m)", "note": "In HSE06 the program warned of a possible lower state, with a gap or unpaired spins, though true metals can get that warning too. None was searched for. The mean Hall coefficient's sign depends on the scattering: r²SCAN's for equal paths is the opposite of that for equal times and the phonons' own scattering in r²SCAN, PBEsol and RPBE, and so may be wrong. In r²SCAN its bands' parts of the mean Hall coefficient for equal paths nearly cancel, so unequal scattering could change even its sign.", "r²SCAN": -0.57, "PBEsol": -0.576, "LAK": -0.568, "HSE06": -0.494, "r²SCAN with spin–orbit coupling": -0.571}, {"member": "Li2PtIn (F-43m)", "note": "The mean Hall coefficient's sign depends on the scattering: r²SCAN's for equal paths is the opposite of that for equal times and the phonons' own scattering in r²SCAN, PBEsol and RPBE, and so may be wrong. In r²SCAN its bands' parts of the mean Hall coefficient for equal paths nearly cancel, so unequal scattering could change even its sign.", "r²SCAN": -0.208, "PBEsol": -0.207, "LAK": -0.207, "HSE06": -0.16, "r²SCAN with spin–orbit coupling": -0.239}, {"member": "Li2AuIn (F-43m)", "note": "In HSE06 the program warned of a possible lower state, with a gap or unpaired spins, though true metals can get that warning too. None was searched for.", "r²SCAN": 0.625, "PBEsol": 0.623, "LAK": 0.634, "HSE06": 0.637, "r²SCAN with spin–orbit coupling": 0.652}], "agreement": {"margin": 0.05, "all methods": {"on_each_member's_sign": {"agree": 5, "disagree": 0, "too_close_to_tell": 1}, "on_each_pair's_order": {"agree": 14, "disagree": 0, "too_close_to_tell": 1}}, "PBEsol against r²SCAN": {"on_each_member's_sign": {"agree": 6, "disagree": 0}, "on_each_pair's_order": {"agree": 14, "disagree": 0, "too_close_to_tell": 1}, "mean_difference": -0.00417, "mean_absolute_difference_as_percent_of_the_mean_size": 1.1, "mean_absolute_difference_in_changes_between_members_as_percent_of_their_mean_size": 0.8}, "LAK against r²SCAN": {"on_each_member's_sign": {"agree": 5, "disagree": 0, "too_close_to_tell": 1}, "on_each_pair's_order": {"agree": 14, "disagree": 0, "too_close_to_tell": 1}, "mean_difference": 0.0152, "mean_absolute_difference_as_percent_of_the_mean_size": 3.7, "mean_absolute_difference_in_changes_between_members_as_percent_of_their_mean_size": 2.7}, "HSE06 against r²SCAN": {"on_each_member's_sign": {"agree": 5, "disagree": 0, "too_close_to_tell": 1}, "on_each_pair's_order": {"agree": 14, "disagree": 0, "too_close_to_tell": 1}, "mean_difference": 0.0343, "mean_absolute_difference_as_percent_of_the_mean_size": 8.3, "mean_absolute_difference_in_changes_between_members_as_percent_of_their_mean_size": 5.5}, "r²SCAN with spin–orbit coupling against r²SCAN": {"on_each_member's_sign": {"agree": 6, "disagree": 0}, "on_each_pair's_order": {"agree": 14, "disagree": 0, "too_close_to_tell": 1}, "mean_difference": 0.000667, "mean_absolute_difference_as_percent_of_the_mean_size": 2.8, "mean_absolute_difference_in_changes_between_members_as_percent_of_their_mean_size": 3.5}}}, {"quantity": "the mean weak-field Hall coefficient at 295 K, for equal relaxation times, in 1e-10 m³/C", "methods_and_checks": ["Plane-wave PAW DFT, on perfect crystals at zero pressure, some of which may really be disordered, or stable only at another pressure or temperature. The main method is r²SCAN. Every method takes the main one's 0 K lattice. The transport is semiclassical, and the scattering isn't calculated: all states are assumed to have equal times. The mean is a third of the Hall tensor's trace, and is negative for electrons. Our Hall coefficients missed their lab check, which was fixed beforehand for equal paths. In 15 nonmagnetic compounds at room temperature, two of them silicides and none an aluminide, the main method's differed from the measured ones by a median 59%, with one sign wrong, and 5 of 14 elements' signs were wrong too. For equal times the compounds' differed by 57%, with no sign wrong. With the phonons' own scattering they differed by 39%, with no sign wrong, in the 14 that gave a value. Most of the measurements are of films or were read off figures, and three doubtful ones were left out. Other studies of three of our worst misses, which we looked for only afterwards, differ from those used by up to tenfold and lie nearer to ours, so these figures may overstate our errors up to twofold."], "members": [{"member": "Li2RhIn (F-43m)", "note": "In HSE06 the program warned of a possible lower state, with a gap or unpaired spins, though true metals can get that warning too. None was searched for. The mean Hall coefficient's sign depends on the scattering: r²SCAN's for equal paths is the opposite of that for equal times and the phonons' own scattering in r²SCAN, PBEsol and RPBE, and so may be wrong. In r²SCAN its bands' parts of the mean Hall coefficient for equal paths nearly cancel, so unequal scattering could change even its sign.", "r²SCAN": 0.429, "PBEsol": 0.403, "LAK": 0.326, "HSE06": 0.426, "r²SCAN with spin–orbit coupling": 0.412}, {"member": "Li2PdIn (F-43m)", "note": "The mean Hall coefficient's sign depends on the scattering: r²SCAN's for equal paths is the opposite of that for equal times and the phonons' own scattering in r²SCAN, PBEsol and RPBE, and so may be wrong. In r²SCAN its bands' parts of the mean Hall coefficient for equal paths nearly cancel, so unequal scattering could change even its sign.", "r²SCAN": 0.625, "PBEsol": 0.633, "LAK": 0.54, "HSE06": 0.564, "r²SCAN with spin–orbit coupling": 0.607}, {"member": "Li2AgIn (F-43m)", "note": "In HSE06 the program warned of a possible lower state, with a gap or unpaired spins, though true metals can get that warning too. None was searched for.", "r²SCAN": 1.04, "PBEsol": 1.08, "LAK": 0.914, "HSE06": 0.986, "r²SCAN with spin–orbit coupling": 1.02}, {"member": "Li2IrIn (F-43m)", "note": "In HSE06 the program warned of a possible lower state, with a gap or unpaired spins, though true metals can get that warning too. None was searched for. The mean Hall coefficient's sign depends on the scattering: r²SCAN's for equal paths is the opposite of that for equal times and the phonons' own scattering in r²SCAN, PBEsol and RPBE, and so may be wrong. In r²SCAN its bands' parts of the mean Hall coefficient for equal paths nearly cancel, so unequal scattering could change even its sign.", "r²SCAN": 0.51, "PBEsol": 0.446, "LAK": 0.501, "HSE06": 0.511, "r²SCAN with spin–orbit coupling": 0.389}, {"member": "Li2PtIn (F-43m)", "note": "The mean Hall coefficient's sign depends on the scattering: r²SCAN's for equal paths is the opposite of that for equal times and the phonons' own scattering in r²SCAN, PBEsol and RPBE, and so may be wrong. In r²SCAN its bands' parts of the mean Hall coefficient for equal paths nearly cancel, so unequal scattering could change even its sign.", "r²SCAN": 0.833, "PBEsol": 0.813, "LAK": 0.822, "HSE06": 0.783, "r²SCAN with spin–orbit coupling": 0.771}, {"member": "Li2AuIn (F-43m)", "note": "In HSE06 the program warned of a possible lower state, with a gap or unpaired spins, though true metals can get that warning too. None was searched for.", "r²SCAN": 1.25, "PBEsol": 1.25, "LAK": 1.2, "HSE06": 1.18, "r²SCAN with spin–orbit coupling": 1.16}], "agreement": {"margin": 0.05, "all methods": {"on_each_member's_sign": {"agree": 6, "disagree": 0}, "on_each_pair's_order": {"agree": 13, "disagree": 0, "too_close_to_tell": 2}}, "PBEsol against r²SCAN": {"on_each_member's_sign": {"agree": 6, "disagree": 0}, "on_each_pair's_order": {"agree": 14, "disagree": 0, "too_close_to_tell": 1}, "mean_difference": -0.0103, "mean_absolute_difference_as_percent_of_the_mean_size": 3.4, "mean_absolute_difference_in_changes_between_members_as_percent_of_their_mean_size": 10.9}, "LAK against r²SCAN": {"on_each_member's_sign": {"agree": 6, "disagree": 0}, "on_each_pair's_order": {"agree": 14, "disagree": 0, "too_close_to_tell": 1}, "mean_difference": -0.064, "mean_absolute_difference_as_percent_of_the_mean_size": 8.2, "mean_absolute_difference_in_changes_between_members_as_percent_of_their_mean_size": 15.2}, "HSE06 against r²SCAN": {"on_each_member's_sign": {"agree": 6, "disagree": 0}, "on_each_pair's_order": {"agree": 15, "disagree": 0}, "mean_difference": -0.0395, "mean_absolute_difference_as_percent_of_the_mean_size": 5.1, "mean_absolute_difference_in_changes_between_members_as_percent_of_their_mean_size": 9.0}, "r²SCAN with spin–orbit coupling against r²SCAN": {"on_each_member's_sign": {"agree": 6, "disagree": 0}, "on_each_pair's_order": {"agree": 14, "disagree": 0, "too_close_to_tell": 1}, "mean_difference": -0.0547, "mean_absolute_difference_as_percent_of_the_mean_size": 7.0, "mean_absolute_difference_in_changes_between_members_as_percent_of_their_mean_size": 13.2}}}, {"quantity": "the mean weak-field Hall coefficient at 295 K, for the phonons' own scattering, in 1e-10 m³/C", "methods_and_checks": ["Plane-wave PAW DFT, on perfect crystals at zero pressure, some of which may really be disordered, or stable only at another pressure or temperature. The main method is r²SCAN. The linearised Boltzmann equation was solved at 295 K, at each functional's own 0 K lattice and without spin–orbit coupling, with harmonic phonons and their couplings from density-functional perturbation theory. It leaves out thermal expansion, anharmonicity, defects and all other scattering. The mean is a third of the Hall tensor's trace, and is negative for electrons. Our Hall coefficients missed their lab check, which was fixed beforehand for equal paths. In 15 nonmagnetic compounds at room temperature, two of them silicides and none an aluminide, the main method's differed from the measured ones by a median 59%, with one sign wrong, and 5 of 14 elements' signs were wrong too. For equal times the compounds' differed by 57%, with no sign wrong. With the phonons' own scattering they differed by 39%, with no sign wrong, in the 14 that gave a value. Most of the measurements are of films or were read off figures, and three doubtful ones were left out. Other studies of three of our worst misses, which we looked for only afterwards, differ from those used by up to tenfold and lie nearer to ours, so these figures may overstate our errors up to twofold."], "members": [{"member": "Li2RhIn (F-43m)", "note": "In HSE06 the program warned of a possible lower state, with a gap or unpaired spins, though true metals can get that warning too. None was searched for.", "r²SCAN": 0.8, "PBEsol": 0.707, "RPBE": 0.902}, {"member": "Li2PdIn (F-43m)", "r²SCAN": 1.02, "PBEsol": 0.97, "RPBE": 1.11}, {"member": "Li2AgIn (F-43m)", "note": "In HSE06 the program warned of a possible lower state, with a gap or unpaired spins, though true metals can get that warning too. None was searched for.", "r²SCAN": 1.46, "PBEsol": 1.41, "RPBE": 1.61}, {"member": "Li2IrIn (F-43m)", "note": "In HSE06 the program warned of a possible lower state, with a gap or unpaired spins, though true metals can get that warning too. None was searched for.", "r²SCAN": 1.24, "PBEsol": 1.13, "RPBE": 1.26}, {"member": "Li2PtIn (F-43m)", "r²SCAN": 1.01, "PBEsol": 0.958, "RPBE": 0.993}, {"member": "Li2AuIn (F-43m)", "note": "In HSE06 the program warned of a possible lower state, with a gap or unpaired spins, though true metals can get that warning too. None was searched for. In RPBE the program warned that its phonons hadn't converged with their meshes.", "r²SCAN": 1.4, "PBEsol": 1.38, "RPBE": 1.42}], "agreement": {"margin": 0.05, "all methods": {"on_each_member's_sign": {"agree": 6, "disagree": 0}, "on_each_pair's_order": {"agree": 13, "disagree": 0, "too_close_to_tell": 2}}, "PBEsol against r²SCAN": {"on_each_member's_sign": {"agree": 6, "disagree": 0}, "on_each_pair's_order": {"agree": 13, "disagree": 0, "too_close_to_tell": 2}, "mean_difference": -0.0625, "mean_absolute_difference_as_percent_of_the_mean_size": 5.4, "mean_absolute_difference_in_changes_between_members_as_percent_of_their_mean_size": 12.4}, "RPBE against r²SCAN": {"on_each_member's_sign": {"agree": 6, "disagree": 0}, "on_each_pair's_order": {"agree": 14, "disagree": 0, "too_close_to_tell": 1}, "mean_difference": 0.0608, "mean_absolute_difference_as_percent_of_the_mean_size": 5.8, "mean_absolute_difference_in_changes_between_members_as_percent_of_their_mean_size": 24.5}}}, {"quantity": "the transverse magnetoresistance at 295 K, in 10 T and for a path of 10 nm, in %", "methods_and_checks": ["Plane-wave PAW DFT, on perfect crystals at zero pressure, some of which may really be disordered, or stable only at another pressure or temperature. The main method is r²SCAN. Every method takes the main one's 0 K lattice. The transport is semiclassical, and the scattering isn't calculated: all states are assumed to have equal paths. It's a mean over three axes at right angles, and has no lab check."], "members": [{"member": "Li2RhIn (F-43m)", "note": "In HSE06 the program warned of a possible lower state, with a gap or unpaired spins, though true metals can get that warning too. None was searched for.", "r²SCAN": 0.6, "PBEsol": 0.6, "LAK": 0.64, "HSE06": 0.65, "r²SCAN with spin–orbit coupling": 0.54}, {"member": "Li2PdIn (F-43m)", "r²SCAN": 0.42, "PBEsol": 0.41, "LAK": 0.45, "HSE06": 0.44, "r²SCAN with spin–orbit coupling": 0.38}, {"member": "Li2AgIn (F-43m)", "note": "In HSE06 the program warned of a possible lower state, with a gap or unpaired spins, though true metals can get that warning too. None was searched for.", "r²SCAN": 0.47, "PBEsol": 0.46, "LAK": 0.49, "HSE06": 0.48, "r²SCAN with spin–orbit coupling": 0.4}, {"member": "Li2IrIn (F-43m)", "note": "In HSE06 the program warned of a possible lower state, with a gap or unpaired spins, though true metals can get that warning too. None was searched for.", "r²SCAN": 0.55, "PBEsol": 0.55, "LAK": 0.55, "HSE06": 0.56, "r²SCAN with spin–orbit coupling": 0.51}, {"member": "Li2PtIn (F-43m)", "r²SCAN": 0.36, "PBEsol": 0.36, "LAK": 0.37, "HSE06": 0.37, "r²SCAN with spin–orbit coupling": 0.3}, {"member": "Li2AuIn (F-43m)", "note": "In HSE06 the program warned of a possible lower state, with a gap or unpaired spins, though true metals can get that warning too. None was searched for.", "r²SCAN": 0.41, "PBEsol": 0.41, "LAK": 0.42, "HSE06": 0.42, "r²SCAN with spin–orbit coupling": 0.34}], "agreement": {"margin": 0.01, "all methods": {"on_each_member's_sign": {"agree": 6, "disagree": 0}, "on_each_pair's_order": {"agree": 14, "disagree": 0, "too_close_to_tell": 1}}, "PBEsol against r²SCAN": {"on_each_member's_sign": {"agree": 6, "disagree": 0}, "on_each_pair's_order": {"agree": 14, "disagree": 0, "too_close_to_tell": 1}, "mean_difference": -0.00333, "mean_absolute_difference_as_percent_of_the_mean_size": 0.7, "mean_absolute_difference_in_changes_between_members_as_percent_of_their_mean_size": 4.8}, "LAK against r²SCAN": {"on_each_member's_sign": {"agree": 6, "disagree": 0}, "on_each_pair's_order": {"agree": 14, "disagree": 0, "too_close_to_tell": 1}, "mean_difference": 0.0183, "mean_absolute_difference_as_percent_of_the_mean_size": 3.9, "mean_absolute_difference_in_changes_between_members_as_percent_of_their_mean_size": 16.2}, "HSE06 against r²SCAN": {"on_each_member's_sign": {"agree": 6, "disagree": 0}, "on_each_pair's_order": {"agree": 14, "disagree": 0, "too_close_to_tell": 1}, "mean_difference": 0.0183, "mean_absolute_difference_as_percent_of_the_mean_size": 3.9, "mean_absolute_difference_in_changes_between_members_as_percent_of_their_mean_size": 13.8}, "r²SCAN with spin–orbit coupling against r²SCAN": {"on_each_member's_sign": {"agree": 6, "disagree": 0}, "on_each_pair's_order": {"agree": 14, "disagree": 0, "too_close_to_tell": 1}, "mean_difference": -0.0567, "mean_absolute_difference_as_percent_of_the_mean_size": 12.1, "mean_absolute_difference_in_changes_between_members_as_percent_of_their_mean_size": 14.4}}}]}